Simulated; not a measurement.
{"formula": "CsK2TaO4", "space_group": "I-42m", "property": "electric field gradients and quadrupole couplings", "method": {"name": "r²SCAN", "program": "dft", "known_error": "In our tests on 74 crystals, 83 quadrupole couplings of various elements lay typically 10% from the measured ones, and within 25% four times in five, though small ones can be far off."}, "notes": ["The gradients are for atoms at rest. Vzz is the tensor's principal value of largest size. A coupling is the size of eQVzz/h, for the isotope's tabulated quadrupole moment Q (Stone, IAEA, INDC(NDS)-0833, 2021).", "Spin–orbit coupling is left out, which can move the gradients at and beside Ta. In our tests it moved some heavy elements' by next to nothing, and Bi's in Bi₂Se₃ by over half.", "The remaining notes are on the crystal's structure and ground state.", "In a wide-gap oxide of Ti, V, Nb, Ta, Mo or W, the gap in r²SCAN is typically 0 to 15% below the measured edge of absorption, by our tests."], "structure": {"cell": {"a": 6.531, "c": 8.086}, "sites": [["Cs", "2a", 0, 0, 0], ["K", "4d", 0, 0.5, 0.25], ["Ta", "2b", 0, 0, 0.5], ["O", "8i", 0.1657, 0.1657, 0.3696]], "relaxed_in": "r²SCAN", "starting_structure": "a calculated one from the Alexandria database"}, "values": {"sites": {"Cs": {"Vzz_1e21_V_per_m2": -4.98, "asymmetry": 0.0, "isotope": "133Cs", "quadrupole_coupling_size_MHz": 0.413, "highest_NQR_line_MHz": 0.089}, "K": {"Vzz_1e21_V_per_m2": 4.38, "asymmetry": 0.0, "Vzz_axis": "along c", "isotope": "39K", "quadrupole_coupling_size_MHz": 6.39, "highest_NQR_line_MHz": 3.2}, "Ta": {"Vzz_1e21_V_per_m2": 4.23, "asymmetry": 0.0, "isotope": "181Ta", "quadrupole_coupling_size_MHz": 324, "highest_NQR_line_MHz": 69.5}, "O": {"Vzz_1e21_V_per_m2": 0.95, "asymmetry": 0.12, "isotope": "17O", "quadrupole_coupling_size_MHz": 0.591, "highest_NQR_line_MHz": 0.177}}}, "ground_state": {"method": "r²SCAN", "program": "dft", "energy_above_hull_meV_per_atom": 6, "magnetic_order": "none"}, "run_times": {"this_property": ["r²SCAN single point with electric field gradients (8 atoms, 6×6×6 k-mesh): 19 s on 4 vCPUs (Intel Xeon)."]}}